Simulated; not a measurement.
{"material": "amorphous Hf₅₇Al₃₁Ti₆Zr₆ oxide", "nominal_atomic_percent": {"Al": 10.9, "Hf": 20.04, "O": 64.85, "Ti": 2.11, "Zr": 2.11}, "how_its_cells_were_made": "The learned potential PET-MAD-S 1.6 cooled 6 melts of about 100 atoms (starting temperature 4200 to 4400 K) at 92 to 98 K/ps, with its pressure corrected to DFT's, to 45% of their starting temperature, and then to 300 K in a few ps. VASP, in r²SCAN+rVV10 without spin, then relaxed each glass's atoms and volume at 0 K. Springs kept the hot anions from pairing. So fast a quench leaves more disorder than a real glass has, and the composition may really crystallise or unmix.", "cell": "Number 4 of 6. One cell's values scatter about the glass's.", "atoms_in_the_cell": {"Al": 12, "Hf": 20, "O": 66, "Ti": 2, "Zr": 2}, "structure": {"method": "A learned potential's quench, last relaxed in r²SCAN+rVV10 by our DFT code.", "cubic_cell_side_angstrom": 10.501, "positions_angstrom": {"Al": [[7.83, 9.8, 0.99], [9.58, 10.37, 6.08], [1.92, 8.09, 6.91], [4.33, 8.74, 5.22], [2.56, 0.57, 6.97], [7.55, 2.13, 2.12], [1.92, 1.05, 1.51], [9.12, 8.72, 9.13], [4.67, 2.04, 0.78], [7.03, 8.26, 6.65], [5.89, 5.06, 5.93], [7.97, 1.24, 9.66]], "Hf": [[8.43, 5.7, 7.47], [0.08, 3.41, 2.71], [1.11, 5.48, 8.19], [1.08, 10.16, 3.99], [3.68, 3.25, 7.64], [7.3, 2.16, 6.55], [7.24, 9.96, 4.07], [4.35, 9.42, 2.12], [0.5, 2.72, 6.37], [8.15, 5.27, 3.41], [2.15, 8.54, 10.03], [5.21, 10.45, 9.06], [10.02, 6.93, 1.06], [2.69, 4.36, 4.69], [4.69, 7.19, 8.27], [0.33, 0.57, 9.06], [6.54, 7.11, 1.24], [2.34, 4.28, 0.62], [9.3, 3.85, 10.11], [4.59, 1.48, 4.82]], "O": [[2.36, 4.15, 9.14], [4.74, 4.98, 8.45], [8.27, 8.1, 0.25], [8.0, 2.51, 0.46], [9.11, 10.37, 10.18], [0.53, 3.21, 0.6], [9.95, 4.29, 7.36], [5.31, 2.44, 6.49], [8.57, 6.44, 5.47], [6.33, 4.83, 4.24], [9.46, 2.11, 8.98], [6.79, 1.34, 4.78], [9.42, 4.99, 1.39], [7.55, 4.6, 9.2], [2.9, 2.21, 5.97], [0.14, 8.21, 9.93], [0.97, 3.12, 4.51], [5.21, 2.78, 9.75], [6.29, 6.52, 6.91], [5.82, 2.5, 2.05], [4.36, 4.6, 0.92], [1.64, 6.33, 0.65], [6.57, 9.0, 2.07], [1.82, 4.57, 2.58], [1.55, 0.1, 0.05], [6.74, 0.13, 10.39], [4.21, 4.66, 6.06], [5.84, 8.93, 7.82], [6.69, 5.14, 1.76], [0.93, 0.59, 5.76], [9.58, 9.84, 4.28], [5.23, 10.43, 3.64], [2.97, 2.39, 1.07], [0.5, 6.9, 6.88], [3.66, 7.75, 6.52], [2.54, 8.64, 1.42], [1.86, 6.22, 4.58], [1.92, 9.6, 7.98], [8.28, 7.69, 7.96], [7.32, 4.17, 6.57], [3.71, 10.33, 5.76], [0.49, 7.64, 2.75], [4.4, 0.31, 0.59], [8.53, 3.2, 3.11], [3.43, 8.39, 3.77], [4.14, 8.73, 9.56], [8.36, 7.06, 2.54], [2.49, 7.0, 8.55], [3.85, 1.12, 8.18], [6.08, 8.45, 5.06], [4.65, 7.38, 1.74], [8.02, 0.46, 2.35], [4.0, 5.55, 3.45], [2.74, 0.26, 2.88], [9.82, 9.86, 7.8], [5.9, 6.59, 9.91], [9.24, 1.67, 6.16], [9.96, 5.71, 9.43], [6.96, 1.13, 8.2], [0.51, 1.35, 2.57], [4.05, 3.08, 3.73], [1.42, 1.8, 7.94], [1.88, 4.32, 6.71], [7.91, 9.71, 6.04], [10.06, 5.14, 3.91], [1.23, 8.65, 5.33]], "Ti": [[5.14, 4.36, 2.73], [5.76, 4.59, 9.88]], "Zr": [[2.59, 6.88, 2.65], [10.5, 6.97, 4.77]]}}, "density": {"method": "The volume that VASP's r²SCAN+rVV10 gave after the learned potential's quench.", "known_error": "It was 4% from the measured density (root mean square) in 45 oxide glasses and dense films.", "g_per_cm3": 7.5}, "thermal_conductivity": {"method": "Calculated by the harmonic theory of Allen and Feldman, in r²SCAN+rVV10 without spin, by our plane-wave PAW DFT code. That relaxed the cell's atoms again at its volume, to 0.003 eV/Å, and found its force constants by perturbation theory, at 500 eV and Γ. They were interpolated to 4×4×4 wavevectors, with the long-ranged forces of the Born charges. A mode's diffusivity sums its couplings to the others by the heat flux, and we gave that sum's delta function a Gaussian's standard deviation of 1.3 meV, which is four spacings of the lower half of the modes. The modes have Bose–Einstein statistics, and the structure is frozen at every temperature. Anharmonicity, the long free paths of sound waves, any electrons' heat and a film's interfaces are left out.", "known_error": "It usually reads low, and it failed its check on films. For about 55 bulk oxide glasses at room temperature, it gave a median 0.8 of the measured value, and 0.65 to 1.1 for eight in ten. About a quarter of those were measured as diffusivities, which we multiplied by our own heat capacities. For 19 oxide and nitride films the median was 0.8 too, but that range was 0.5 to 1.6, and it predicted the changes between one laboratory's films no better than assuming none. In–Zn and In–Ga–Zn oxides read 0.45 to 0.75, and no oxide of Hf or Zr could be checked. Other temperatures are nearly unchecked, and the cold values can be much lower still, as Si₃N₄'s was at 100 K.", "cautions": ["Some of these results are doubtful; see the notes after them."], "at_300_k_w_per_m_k": 0.935, "along_x_y_and_z_at_300_k_w_per_m_k": [0.996, 0.883, 0.926], "by_temperature_w_per_m_k": {"100 K": 0.403, "150 K": 0.59, "200 K": 0.74, "250 K": 0.853, "300 K": 0.935, "400 K": 1.04, "500 K": 1.1, "600 K": 1.14}, "notes_on_the_results": {"cautions": ["In this cell, some interpolated modes away from Γ are imaginary, and are left out."]}}, "dielectric_response": {"method": "Perturbation theory in r²SCAN+rVV10 by our DFT code, on a shifted 2×2×2 mesh, with the ions' part from the harmonic modes at Γ. One soft mode can dominate that part in a cell.", "known_error": "These weren't themselves checked against measurements. In 356 oxide cells both constants were a median 2% above those of a method in VASP, whose static constant erred by about 25% against measured oxides. That one was 1.6 to 1.8 times too high for five of nine films with much La or Zr, and only 0.4 to 0.6 of the four highest measured constants, those of Nb₂O₅, SrTa₂O₆, LaLuO₃ and a bismuth borate.", "electronic_dielectric_constant": 4.13, "static_dielectric_constant": 19.4, "mean_born_charges_e": {"Al": 3.03, "Hf": 4.92, "O": -2.34, "Ti": 4.78, "Zr": 5.08}}, "run_times": ["r²SCAN+rVV10 relaxation, perturbation theory with a field and Allen–Feldman sums in our DFT code (102 atoms): 802 s on 16 vCPUs (AMD EPYC)."]}